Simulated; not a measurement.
{"formula": "Sr5Pd2In", "space_group": "I4/mcm", "property": "orbital make-up of the electronic states", "method": {"name": "r²SCAN, with Löwdin's projections of the states", "program": "our DFT code", "known_error": "In our tests on 61 crystals, our DFT code and VASP agreed within 0.05 eV on a centre and 1 point on a share nine times in ten, but another choice of orbitals often changes a share by 10 to 60% of itself, and typically moves a centre by 0.1 eV, or by 0.3 for an early metal's d and 0.7 for a metal's p."}, "notes": ["Our DFT code projects the states on free atoms' orbitals, made orthogonal by Löwdin's method, and our own script averages over energy, so counts and shares are approximate.", "A shell's centre is the mean energy of the middle 80% of its filled states, over all its element's atoms, and its marks are the means around their 10% and 90% points. Its count includes its share of the bonds, so a formally empty shell has one too.", "Energies are from the Fermi level, and states are counted down to −12 eV, or −17 for In 5s and In 5p. A shell may have gaps between its marks, so its centre is a mean and needn't be a level. Weight in a distant band can pull a mark far out, and the centre too.", "Densities of states are of both spins, and are converged to about 5%, except beside narrow peaks and in dips. Those at the Fermi level are averaged over about 0.1 eV, so beside a steep edge they take in its tail.", "The rest of the states lies in shells that aren't named, such as most elements' outer s, or in no orbital, as between the atoms. Most metals' empty p shells aren't projected on, so their neighbours' counts and shares take in part of that weight.", "The empty d shell of Sr is projected on for the shares, and not for the counts.", "The d shell of Sr is wide enough to take in part of the neighbours' states, so its weight at the Fermi level can be too high.", "These states are calculated without spin–orbit coupling, which would split In 5p."], "values": {"filled_shells": {"Pd 4d": {"electrons_per_atom": 9.7, "centre_eV": -2.71, "lower_mark_eV": -3.2, "upper_mark_eV": -2.1}, "In 5s": {"electrons_per_atom": 1.7, "centre_eV": -5.08, "lower_mark_eV": -5.5, "upper_mark_eV": -2.9}, "In 5p": {"electrons_per_atom": 3.5, "centre_eV": -0.86, "lower_mark_eV": -2.0, "upper_mark_eV": -0.3}}, "states_at_the_fermi_level_per_eV_per_atom": 0.32, "mean_states_per_eV_per_atom_in_ranges_from_the_fermi_level": {"−1.5 to 0 eV": 0.54, "−0.3 to 0 eV": 0.5, "0 to 0.3 eV": 0.42, "0 to 1.5 eV": 0.83}, "shares_at_the_fermi_level_percent": {"Sr 4d": 54, "In 5p": 14, "Pd 4d": 4, "In 5s": 1, "the rest": 27}, "states_at_the_fermi_level_per_eV_per_atom_of_its_element": {"Sr 4d": 0.27, "Pd 4d": 0.045, "In 5s": 0.033, "In 5p": 0.36}}, "structure": {"cell": {"a": 8.375, "c": 15.43}, "sites": [["Sr", "4c", 0, 0, 0], ["Sr", "16l", 0.1702, 0.6702, 0.136], ["Pd", "8h", 0.3808, 0.8808, 0], ["In", "4a", 0, 0, 0.25]], "relaxed_in": "r²SCAN", "starting_structure": "a calculated one from the Alexandria database"}, "ground_state": {"method": "r²SCAN", "program": "our DFT code", "energy_above_hull_meV_per_atom": 0, "magnetic_order": "none"}, "notes_on_the_results": {"notes": ["Within 1.5 eV of the Fermi level the density of states, per eV and atom and averaged over about 0.1 eV, is highest (1.34) at +1.25 eV. Within 1.5 eV of the Fermi level it is lowest (0.28) at +0.05 eV."]}, "run_times": {"this_property": ["Our DFT code, r²SCAN single point with density of states, 2 runs (16 atoms, 5×5×5 k-mesh, 9×9×9 k-mesh for the density of states): 40 to 48 s each on 16 vCPUs (AMD EPYC).", "Of these, the runs added for the analysis of the shells (methods run: r²SCAN) used 11 vCPU-minutes.", "Of these, the runs added for the analysis of the Fermi level (methods run: r²SCAN) used 13 vCPU-minutes.", "A calculation may also rest on runs that weren't added for it."]}}